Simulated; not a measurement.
{"formula": "ZnNiO(AsO4)", "space_group": "Pnma", "property": "refractive index and optical absorption", "method": {"name": "r²SCAN+U by independent particles, moved to HSE06's gap, without excitons, local fields, phonons or spin–orbit coupling", "program": "dft", "known_error": "We have no test on magnets, and in our tests on 54 other crystals with direct gaps over 1.2 eV, it missed the refractive index measured below the gap by 3% on average."}, "notes": ["HSE06 can hold up moments and open a false gap in a compound that is really a metal, as many with one d electron or a mixed valence are.", "The onsets share the error of HSE06's gap. In our tests on 44 magnetic insulators of 3d metals, HSE06 missed the measured gap, mostly an edge of absorption, by 0.7 eV on average, and was usually too wide.", "Coordinates of k are in the reciprocal axes of the conventional cell.", "The remaining notes are on the crystal's structure and ground state.", "In our tests on oxides, the gap in r²SCAN with a U missed measured ones by 0.5 eV on average, and was about as often too wide as too narrow.", "r²SCAN+U can choose the wrong magnetic order, or give one to a crystal that really has none."], "caution": "Some of these results are doubtful; see the notes after them.", "structure": {"cell": {"a": 7.805, "b": 5.953, "c": 8.079}, "sites": [["Zn", "4c", 0.0081, 0.25, 0.3103], ["Ni", "4a", 0, 0, 0], ["As", "4c", 0.3446, 0.25, 0.8202], ["O", "4c", 0.0031, 0.25, 0.5406], ["O", "4c", 0.1476, 0.25, 0.9059], ["O", "4c", 0.3925, 0.25, 0.4047], ["O", "8d", 0.1413, 0.5119, 0.2042]], "relaxed_in": "r²SCAN+U (U = 2.4 eV on Ni)", "starting_structure": "a calculated one from the Alexandria database"}, "values": {"refractive_index_at_long_wavelengths": 2.12, "electronic_permittivity": 4.48, "refractive_index_at_589_nm": 2.37, "refractive_index_at_589_nm_by_polarisation": {"along a": 2.17, "along b": 2.6, "along c": 2.31}, "birefringence_at_long_wavelengths": 0.274, "birefringence_at_589_nm": 0.432, "abbe_number": null, "onset_of_direct_absorption_at_1_per_μm_eV": 2.31, "onset_above_band_gap_eV": 0.43, "onset_of_direct_absorption_at_10_per_μm_eV": 2.75, "direct_absorption_at_589_nm_per_μm": 0.094, "efficiency_of_an_ideal_solar_cell_0.5_μm_thick_by_direct_absorption_percent": 13.9}, "ground_state": {"method": "r²SCAN+U", "program": "dft", "energy_above_hull_meV_per_atom": 77, "magnetic_order": "ferromagnetic"}, "notes_on_the_results": {"notes": ["Every transition is moved up by 1.42 eV, which makes the least direct gap 2.05 eV, as in HSE06. The band gap in HSE06 is 1.88 eV, and without phonons nothing is absorbed between the two.", "The transition across r²SCAN+U's least direct gap, at the zone-boundary point k = (0, 0.5, 0.5), is forbidden or nearly so: its Kane energy 2|p|²/m is under 0.01 eV. The first transition at that point whose mean Kane energy is 1 eV or more lies 0.83 eV higher.", "The polarisations' onsets lie close together: their spread, from where one reaches 1 per μm to where all do, is 0.07 eV.", "Up to 9 eV, the mean ε₂, smoothed by 0.1 eV, has peaks of 4.6 at 3.1 eV, 1.9 at 5.3 eV and 2.7 at 7.2 eV.", "Light of 589 nm lies above the direct gap, so the index there is the real part of a complex one, which we haven't tested and which can change fast with the wavelength. The mean index rises by 0.3230 from 656 to 486 nm, for an Abbe number of 4.2, which doesn't count, since the crystal absorbs at or near those wavelengths.", "Sunlight (AM1.5G) offers 17.4 mA/cm² above the band gap of 1.88 eV, of which a film 500 nm thick on a mirror, with no reflection at its front, absorbs 9.6 by direct transitions. With only the radiative loss of a perfect absorber with that gap, a film's efficiency would be 13.9%. That is as uncertain as the absorption near the edge.", "The shift exceeds the gap that it corrects, so the strength of the absorption near the edge is uncertain. Where that absorption is strong, the index is uncertain too, even at long wavelengths. In a magnet one shift for all transitions is crude, and those within an ion's own shell, which colour many such crystals, are missing.", "The remaining notes are on the crystal's structure and ground state.", "The gap depends on the magnetic order: on the k-points of the final runs in r²SCAN+U, an order with opposed spins at +2.1 meV per Ni has a gap about 0.5 eV wider than the given order's."]}, "run_times": {"this_property": ["HSE06 single point with band energies (32 atoms, 24 k-points, bands at 4 k-points, spin-polarised): 2.0 min on 16 vCPUs (AMD EPYC).", "r²SCAN+U single point with independent-particle optics (32 atoms, 128 k-points, 258 bands, k·p interpolation between the k-points, spin-polarised): 4.2 min on 16 vCPUs (Intel Xeon).", "r²SCAN+U single point with independent-particle optics (32 atoms, 128 k-points, 1 k-point for the optics, 60 empty bands, spin-polarised): 2.1 min on 16 vCPUs (AMD EPYC).", "Together these used 2.2 vCPU-hours."]}}